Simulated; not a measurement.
{"formula": "Pd5Cd", "space_group": "Cmmm", "property": "Bader charges", "method": {"name": "r²SCAN, with Bader's analysis of the density", "program": "our DFT code", "known_error": "In our tests on over 100 crystals, our DFT code's and VASP's mean charges of an element differed by 0.01 e in the median, and by about 0.3 e at most, in perchlorates, where our DFT code's match a calculation with all the electrons."}, "notes": ["Sites are numbered by element in the order of the structure's list, and are given only where an element's atoms differ by 0.05 e or more.", "A Bader charge is not an oxidation state: in a salt it's usually smaller, and in an alloy it also counts how the atoms share the space.", "Our own script averages the atoms' charges, and gives any maximum of the density on a bond between two like atoms of a non-metal or metalloid to those atoms.", "Electrons between the atoms, as in an electride, count as an atom's unless the density has a maximum there."], "structure": {"cell": {"a": 3.891, "b": 12.005, "c": 3.988}, "sites": [["Pd", "2a", 0, 0, 0], ["Pd", "4i", 0, 0.3316, 0], ["Pd", "4j", 0, 0.1683, 0.5], ["Cd", "2c", 0.5, 0, 0.5]], "relaxed_in": "r²SCAN", "starting_structure": "a calculated one from the Alexandria database"}, "values": {"mean_charges_e": {"Pd": -0.11, "Cd": 0.56}, "charges_of_unlike_sites_e": {"Pd1": -0.17, "Pd2": -0.1, "Pd3": -0.1}, "mean_basin_volumes_Å3": {"Pd": 15.8, "Cd": 14.3}}, "ground_state": {"method": "r²SCAN", "program": "our DFT code", "energy_above_hull_meV_per_atom": 0, "magnetic_order": "none"}, "run_times": {"this_property": ["Our DFT code, r²SCAN single point with Bader charges (6 atoms, 972 k-points): 35 s on 4 vCPUs (Intel Xeon)."]}}